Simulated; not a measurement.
{"formula": "HgIn4Te3", "space_group": "Pmn2_1", "property": "band gap", "method": {"name": "HSE06, without phonons or spin–orbit coupling, but for the values that name the coupling", "program": "dft", "known_error": "In our tests HSE06 closed several narrow gaps, of up to 0.3 eV, and an optical one of 0.75 eV. A zero can also be false where the real crystal has a lower symmetry."}, "notes": ["The calculation keeps the crystal's symmetry, so it could miss a gap that needs orbitals or charges to order, or atoms to pair."], "caution": "The crystal's structure or ground state is in some doubt; see the notes after the results.", "structure": {"cell": {"a": 9.494, "b": 8.153, "c": 7.705}, "sites": [["Hg", "2a", 0, 0.1673, 0], ["In", "2a", 0, 0.1502, 0.3524], ["In", "2a", 0, 0.8525, 0.8879], ["In", "4b", 0.2309, 0.3263, 0.8864], ["Te", "2a", 0, 0.8119, 0.5053], ["Te", "4b", 0.246, 0.3334, 0.5028]], "relaxed_in": "r²SCAN+rVV10", "starting_structure": "a calculated one from the Alexandria database"}, "values": {"band_gap_eV": 0.0, "band_gap_with_spin_orbit_eV": 0.0}, "ground_state": {"method": "r²SCAN+rVV10", "program": "dft", "energy_above_hull_meV_per_atom": 115, "band_gap_eV": 0.0, "band_gap_with_spin_orbit_eV": 0.0, "magnetic_order": "none"}, "notes_on_the_results": {"notes": ["The bands touch, cross or nearly do, so any gap is under 0.05 eV.", "The band edges aren't followed once the gap has closed, so how far the bands overlap or have crossed is unknown.", "When HSE06 is made self-consistent with spin–orbit coupling, any gap is still under 0.05 eV.", "The remaining notes are on the crystal's structure and ground state.", "The ground state's bands, in r²SCAN+rVV10, touch or overlap only slightly, and that functional can close a real gap."]}, "run_times": {"this_property": ["HSE06 single point with band energies (16 atoms, 36 k-points, bands at 5 k-points): 5.8 min on 32 vCPUs (AMD EPYC).", "HSE06+SOC single point with band energies (16 atoms, 36 k-points, bands at 2 k-points): 7.0 h on 8 vCPUs (AMD EPYC).", "Together these used 59 vCPU-hours."]}}